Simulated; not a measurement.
{"step": "NiCp(NO)* → Ni(cyclo[CCHCHCHCH])(NO)* + H*", "covered_by": "H*, 8 in the cell, or 7.6 a nm²", "abbreviations": {"Cp": "cyclopentadienyl, C5H5"}, "face": "δ-Ni₂Si(100)", "about": "Part of a network of reactions for the thermal atomic layer deposition of Ni2Si on itself. The slab was cut from the crystal at rev-vdW-DF2's lattice (a = 5.016, b = 3.715, c = 7.040 Å), and is 6.9 Å thick, with its lowest 44% of atoms held and Ni outermost. In rev-vdW-DF2 it had the lowest surface energy, by only 1 to 3%, of 57 endings of 9 low-index faces that aren't polar, each in its smallest cell, at chemical potentials midway between those of the film's equilibria with its two neighbouring solids. In rev-vdW-DF2's tests of this slab with Cl, CO and an adatom, a finer k-mesh than the energies' moved an energy of adsorption by up to 0.007 eV (0.5%), a wider cell (where the site was the same) by 0.009 eV (0.7%), and more held layers by 0.07 eV (5.0%), where the percentages are of those energies' mean size. The film is taken to be this form of the crystal, though it may grow in another, or be amorphous.", "method": "Plane-wave PAW DFT in our DFT code. rev-vdW-DF2 made the structures and vibrations, from starts that learned potentials proposed, and r²SCAN+rVV10, optB88-vdW and RPBE are single points on those structures. optB88-vdW is close kin to rev-vdW-DF2, so their agreement shows little. RPBE has no dispersion, so it binds large fragments too weakly, to the slab and to each other. A star marks what is adsorbed. Energies are electronic, with no zero-point energy unless they say so. PET-MAD ran with D3 dispersion. The slab is Ni48Si24, with its lowest 32 atoms held, in a cell of 1.05 nm² by 25 Å, with a dipole correction. Its k-mesh is 2×2 shifted for structures and 3×3 for energies, which are extrapolated from a Gaussian smearing of 0.2 eV. Each energy had a search for lower electronic states. rev-vdW-DF2's also tested for a magnet, and the other methods have spin only where it found one. In a bond or a structure the slab's atoms are marked (s) and the layer's (l), and z is from the slab's highest atom under the layer alone. Atoms count as bonded within 1.22 times the sum of their covalent radii plus 0.1 Å, and hollows of different stacking aren't told apart. Wavenumbers are with the slab held still, so by the reduced mass the stretch of a bond to one of its atoms is too low, by up to about half where that atom is much the lighter. The layer is held still too, so the stretch of a heavy atom's bond to one of its light atoms can be several times too low. The layer's copies are spectators, and whatever the equation names is added to them. Every structure has that same count, which stay whole on the slab but are arranged anew, and its energy is taken against the layer alone, as its own search arranged it, which needn't be the lowest way. What is added can squeeze the spectators into the rest of a small cell, which can cost more than on a wide face at this coverage. Only a metal atom that is added, bare or in a complex, may bond to spectators, and not if one of its ligands is their like. Any other bond to one counts as another species, and so as another step. Whether such a layer would form, or last at a process's temperature, isn't tested here. Each reactant and product is at its lowest found, in a cell of its own with the whole layer. But NiCp(NO)* was sought by landing the free molecule, so a lower form may lie behind a barrier. A path may pass through such a form, and the values still count from the given one.", "the_layer_alone_in_rev-vdW-DF2": {"copies_by_their_bonds": {"H to 2 Ni": 4, "H to 1 Ni and 1 Si": 4}}, "search": "The learned potential PET-MAD began 18 scans and 40 guesses with the bonds half made, tried tops in 64 further arrangements of the spectators, and refined the lowest. DFT tried 3 of its lowest paths, and a lower one may exist. Moves between sites, of the spectators too, are taken to be faster than the step.", "known_errors": ["Against 15 barriers of small molecules on Ru, Rh, Ir and NiAl, derived from measurements (three are those of functionals that match molecular beams, one of them RPBE), the mean absolute error was 0.41 eV (46% of the mean size) in rev-vdW-DF2, 0.50 (55%) in r²SCAN+rVV10, 0.35 (39%) in optB88-vdW and 0.16 (18%) in RPBE. On average rev-vdW-DF2 put the 7 from the gas 0.56 eV (77%) too low, the 5 splittings on the surface 0.29 eV (31%) too low and the 3 recombinations 0.28 eV (22%) too high. In rev-vdW-DF2, 29 differences between them of over 0.2 eV (0.87 on average) were 58% off, and 86% had the right sign. So rev-vdW-DF2 missed our pass mark (0.2 eV and 25%, with differences under 50% off and 85% right in sign). RPBE met it. Trends between faces are barely tested. No measured case had a halogen, a precursor or a large ligand, or was on Mo or a silicide.", "In all 26 whole reactions that were checked against tabulated enthalpies (of metal halides, carbonyls and RuO₄), all four methods put the way from the gaseous precursor to the film too far uphill, by a mean 1.6 to 1.9 eV a molecule (47% to 57% of the mean size). Their spread doesn't show this error, and how it's shared among the steps is unknown.", "That check is of clean faces. Among spectators only two values were checked, water's binding among O on Ru and CO's barrier to burning among O on Rh (with 0.44 of a layer, against the measured 0.5), and the mean absolute error was 0.18 eV (20% of the mean size) in rev-vdW-DF2, 0.33 (37%) in r²SCAN+rVV10, 0.18 (21%) in optB88-vdW and 0.27 (30%) in RPBE. These are too few for a pass.", "A lower arrangement may exist. A fragment that is no step's reactant has seldom had such a start.", "Of 161 random states and tops on covered faces, a search twice as long from another seed found one lower by over 0.1 eV for 29 (18%), by 1.12 eV at most, and only a higher one for 25. It found one for 1 of the 2 that had none.", "In 14 random cases with no spin in the narrower cells, VASP's r²SCAN+rVV10 gave the saddles' heights over their two ends within 0.008 eV of this program's on average (1.0% of their mean size), and 0.04 eV at worst."], "outcome": "The top is a saddle that was converged on DFT's forces, with a negative curvature along its mode. DFT relaxations from its two sides gave the structures before and after it. Those could stop at 0.05 eV/Å, so either may be a shelf and no true minimum.", "top_above_the_reactants_eV": {"covered": {"rev-vdW-DF2": 1.73, "r²SCAN+rVV10": 1.77, "optB88-vdW": 1.78, "RPBE": 1.54, "range": "0.24 eV, 14% of their mean size (0.05 eV without RPBE)"}, "clean": {"rev-vdW-DF2": 1.07, "r²SCAN+rVV10": 1.05, "optB88-vdW": 1.21, "RPBE": 1.22}}, "top_above_the_free_molecule_eV": {"covered": {"rev-vdW-DF2": -0.62, "r²SCAN+rVV10": -0.92, "optB88-vdW": -0.63, "RPBE": 0.73, "range": "1.65 eV, 228% of their mean size (0.30 eV without RPBE)", "signs": "differ, but only by RPBE's"}, "clean": {"rev-vdW-DF2": -1.87, "r²SCAN+rVV10": -2.22, "optB88-vdW": -1.66, "RPBE": -0.12}}, "rise_of_the_top_from_the_clean_face_eV": {"rev-vdW-DF2": 1.25, "r²SCAN+rVV10": 1.3, "optB88-vdW": 1.03, "RPBE": 0.85, "range": "0.45 eV, 41% of their mean size (0.27 eV without RPBE)", "signs": "agree"}, "entrance": "PET-MAD pressed the molecule through the layer onto the slab and lifted it off in several ways, and DFT relaxed only the highest point of the lowest one or two, with the height of its centre held and springs that keep its bonds from stretching far, which can raise it. A point whose layer then moved by over 0.8 Å is passed over, so the easiest way in may be lower. It lay 2.5 Å from the slab, and at -0.73 eV against the free molecule in rev-vdW-DF2. So no clear barrier over the gas was seen, but the potential may hide one further in. In rev-vdW-DF2 it takes 0.5 eV/Å to hold it there, so it's on a steep slope, and the top lies elsewhere. The layer moved by up to 0.3 Å in that relaxation, so a point further in may lie higher.", "rates": {"about": "By transition-state theory, at kT/h over the highest in free energy of the top and the two sides, with no tunnelling, diffusion or count of equivalent paths. Where two fragments meet, a constant is per site, and is to be multiplied by both coverages. The adsorbate's atoms vibrate harmonically on a rigid slab, with imaginary modes and those under 50 cm⁻¹ raised to that, which understates the entropy of what is loosely bound. They leave out the layer's own vibrations and the entropy of its arrangements. The products apart have no energy here, so no rise to them is counted.", "°C": [200, 300, 400], "forward": {"rev-vdW-DF2_zero_point_change_to_the_top_eV": -0.18, "rev-vdW-DF2_prefactor_over_the_top_at_300_°C_per_s": "2.5e+13", "log10_rate_constant_per_s": {"rev-vdW-DF2": [-3.2, -0.2, 1.9], "r²SCAN+rVV10": [-3.6, -0.5, 1.6], "optB88-vdW": [-3.7, -0.6, 1.5], "RPBE": [-1.2, 1.4, 3.3], "range": [2.5, 2.0, 1.8], "range_without_RPBE": [0.5, 0.4, 0.4]}}, "from_the_gas": {"about": "Of an ideal gas that is trapped at every collision, and then either leaves or takes this step, on 15 sites a nm². It assumes a free way to where the path begins, which may be a ready hole in the layer, so the real chance may be orders of magnitude lower.", "collisions_per_site_and_s_at_10_Pa": [6500.0, 5900.0, 5500.0], "log10_chance_per_collision_if_the_way_in_is_free": {"rev-vdW-DF2": [0.0, 0.0, 0.0], "r²SCAN+rVV10": [0.0, 0.0, 0.0], "optB88-vdW": [0.0, 0.0, 0.0], "RPBE": [-10.5, -9.2, -8.3], "range": [10.5, 9.2, 8.3], "range_without_RPBE": [0.0, 0.0, 0.0]}}}, "in_rev-vdW-DF2": {"apart": {"NiCp(NO)*": "Ni to 3 Ni and 1 Si; C to 1 Ni (×2); N to 1 Ni; Ni to a spectator's H", "H*": "H to 1 Ni and 1 Si"}, "along_the_path": {"before": {"eV_against_the_top_on_the_structures_mesh": -0.98, "parting_C10–H11_Å": 1.11, "bonded": "Ni to 4 Ni and 1 Si; C to 1 Ni (×2); N to 1 Ni"}, "top": {"eV_against_the_top_on_the_structures_mesh": 0.0, "parting_C10–H11_Å": 1.88, "bonded": "Ni to 4 Ni and 1 Si; C to 1 Ni (×2); H to 1 Ni; N to 1 Ni"}, "after": {"eV_against_the_top_on_the_structures_mesh": -0.03, "parting_C10–H11_Å": 2.22, "bonded": "Ni to 4 Ni and 1 Si; C to 1 Ni; C to 2 Ni; H to 1 Ni and 1 Si; N to 1 Ni"}}, "at_the_top": {"bonds_to_the_slab_Å": {"Ni1–Si(s)": [2.25], "Ni1–Ni(s)": [2.4, 2.63, 2.64, 2.71], "C8–Ni(s)": [2.18], "C10–Ni(s)": [1.93], "H11–Ni(s)": [1.51], "N12–Ni(s)": [1.8]}, "own_bonds_Å": {"Ni1–C2": 2.09, "C2–C4": 1.44, "C4–C6": 1.38, "C6–C8": 1.44, "Ni1–C10": 2.07, "C2–C10": 1.44, "C8–C10": 1.47, "Ni1–N12": 1.79, "N12–O13": 1.19}, "bader_charge_e": -0.63, "bader_charges_e": {"Ni1": 0.31, "C2": -0.13, "C4": -0.03, "C6": -0.03, "C8": -0.14, "C10": -0.28, "N12": -0.03, "O13": -0.37}, "work_function_eV": {"the_layer_alone": 5.42, "with_it": 4.99}, "wavenumbers_cm-1": "580i 45 71 89 104 136 183 190 218 233 254 332 379 445 463 517 578 583 642 707 748 798 799 883 980 1018 1042 1088 1139 1247 1274 1353 1443 1620 1819 3047 3088 3116 3134", "to_the_nearest_spectators_Å": ["H11–H(l) 2.23", "H9–H(l) 2.36", "C8–H(l) 2.55"], "structure_Å": "Ni1 0.00 0.00 1.17; C2 -0.16 1.28 2.80; H3 0.89 1.56 2.92; C4 -1.00 0.75 3.85; H5 -0.64 0.35 4.79; C6 -2.32 0.80 3.45; H7 -3.19 0.48 4.03; C8 -2.40 1.41 2.15; H9 -3.27 2.01 1.86; C10 -1.03 1.70 1.73; H11 -0.20 3.21 0.96; N12 0.10 -1.67 1.81; O13 0.12 -2.18 2.89; Si(s) -0.22 0.07 -1.07; Ni(s) -0.67 2.22 -0.09; Ni(s) 2.02 -0.25 -0.62; Ni(s) 0.23 -2.13 0.08; Ni(s) -2.41 0.42 0.21; H(l) 1.58 4.56 0.97; H(l) -4.17 4.00 0.96; H(l) -3.26 -0.66 0.92"}}, "doubts": ["Some of these results are doubtful; see the notes after them."], "notes_on_the_results": {"doubts": ["NiCp(NO)* on the clean face has a ring that lies on the slab, and holds its Ni by only one carbon, so it's well on the way to splitting."]}, "run_times": ["a search for a fragment's layers with the learned potential PET-MAD (97 atoms): 1,831 s on 16 vCPUs (AMD EPYC).", "anneals by molecular dynamics, and relaxations with a learned potential, and not DFT (80 atoms): 147 s on one shared H100.", "relaxations with a learned potential, and not DFT (80 atoms): 1 s on one shared H100.", "rev-vdW-DF2 relaxation of a slab in our DFT code, 5 runs (80 atoms): 53 to 83 s each on 16 vCPUs (AMD EPYC).", "rev-vdW-DF2 single point on a slab in our DFT code, with a search for lower electronic states, 4 runs (80 to 93 atoms): 33 to 368 s each on 16 vCPUs (AMD EPYC, Intel Xeon).", "a search for a fragment's poses with the learned potential PET-MAD (85 atoms): 647 s on 16 vCPUs (AMD EPYC).", "a search for a step's saddles with the learned potential PET-MAD, 2 runs (85 to 93 atoms): 692 to 1,396 s each on 16 vCPUs (AMD EPYC, Intel Xeon).", "a search for a fragment's poses among spectators with the learned potential PET-MAD (93 atoms): 1,185 s on 16 vCPUs (Intel Xeon).", "rev-vdW-DF2 search for a saddle and its ends in our DFT code, with the learned potential PET-MAD choosing the steps (93 atoms): 2,916 s on 16 vCPUs (Intel Xeon).", "r²SCAN+rVV10 single point on a slab in our DFT code, with a search for lower electronic states, 2 runs (80 to 93 atoms): 150 to 155 s each on 16 vCPUs (AMD EPYC).", "optB88-vdW single point on a slab in our DFT code, with a search for lower electronic states, 2 runs (80 to 93 atoms): 47 to 93 s each on 16 vCPUs (AMD EPYC, Intel Xeon).", "RPBE single point on a slab in our DFT code, with a search for lower electronic states, 2 runs (80 to 93 atoms): 37 to 46 s each on 16 vCPUs (AMD EPYC).", "rev-vdW-DF2 force constants of an adsorbate by finite differences in our DFT code, 3 runs (93 atoms): 385 to 841 s each on 16 vCPUs (AMD EPYC, Intel Xeon)."]}